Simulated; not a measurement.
{"formula": "RuI2Cl2", "space_group": "Cmmm", "property": "magnetic ordering temperature, exchange couplings and magnons", "method": {"name": "r²SCAN linear response, with a classical Monte Carlo", "program": "The DFT code and UppASD 6.0.2"}, "notes": ["These values belong to the calculated collinear order, which may well not be the real one, and another order would have others.", "The spins are turned slightly, with all the electrons free to relax, and the energy is mapped on E = −Σ J e·e over pairs of unit vectors, so a positive J favours parallel spins.", "The Curie–Weiss temperature is much rougher than an ordering temperature, and can have the wrong sign where couplings compete.", "A coupling's neighbours are the number of such pairs that an atom of its first site has, on average.", "The values leave out spin–orbit coupling.", "The remaining notes are on the crystal's structure and ground state.", "Without a U, r²SCAN+rVV10 can turn an insulating oxide or halide with moments into a metal.", "The magnetic orders were compared without spin–orbit coupling, which is strong on Ru, and can change which is lowest.", "r²SCAN+rVV10 can give a metal moments that are too large, or that the real one lacks, and can choose the wrong order."], "caution": "Some of these results are doubtful; see the notes after them.", "values": {"curie_temperature_K": 110, "mean_field_temperature_K": 465, "curie_weiss_temperature_K": 465, "model_keeps_the_order": true, "magnon_bandwidth_meV": 626, "spin_wave_stiffness_meV_Å2": 169, "exchange_stiffness_pJ_per_m": 0.37, "mean_spins_with_what_they_induce_μB": {"Ru": 0.77}, "chief_couplings": [{"pair": "Ru–Ru", "distance_Å": 3.21, "neighbours": 1, "J_meV": 106.6}, {"pair": "Ru–Ru", "distance_Å": 3.21, "neighbours": 1, "J_meV": 8.8}, {"pair": "Ru–Ru", "distance_Å": 6.42, "neighbours": 2, "J_meV": 0.7}, {"pair": "Ru–Ru", "distance_Å": 6.62, "neighbours": 4, "J_meV": 1.2}]}, "structure": {"cell": {"a": 9.412, "b": 9.305, "c": 3.209}, "sites": [["Ru", "2a", 0, 0, 0], ["I", "4g", 0.2846, 0, 0], ["Cl", "4j", 0, 0.1857, 0.5]], "relaxed_in": "r²SCAN+rVV10", "starting_structure": "a calculated one, made by putting other elements into a structure from the Materials Project or the Crystallography Open Database and relaxing it with the learned potential PET-OMat"}, "ground_state": {"method": "r²SCAN+rVV10", "program": "dft", "energy_above_hull_meV_per_atom": 17, "magnetic_order": "ferromagnetic", "kind_of_order_is_decided_in_this_method": false}, "notes_on_the_results": {"notes": ["An oxide or a halide without a gap is often a false metal, whose couplings can be far from the real crystal's.", "In this calculation it is a metal.", "All of one atom's couplings add up to: Ru +120 meV. The model fades them out between 12 and 24 Å, and each sum is of the faded ones, though the chief couplings are given whole. Pairs that the crystal's symmetry relates have different couplings in this order, which no Heisenberg model on a rigid lattice would give. One cause may be that the order strains the cell, so that the pairs' lengths differ from those listed by up to 0.18 Å. The couplings are therefore averaged for all but the magnons, and then add up to: Ru +120 meV.", "In the model this order is stable against every small turn, so no spiral, canting or other order lies lower.", "Moments this small change their size as they turn, which the model leaves out, so the temperatures may be wrong by a factor of two or more.", "The magnons are from linear spin-wave theory without anisotropy. Their stiffness is the geometric mean of three principal values that run from 76 to 540 meV Å². The higher magnons would be broadened by the electrons' spin flips. The model holds these small moments at a fixed size, so its magnons may be far off.", "The response is on a k-mesh of 200 points, with a smearing of 0.1 eV.", "A metal's distant couplings converge slowly. In our test on 142 metals of up to 16 atoms, by the force theorem, a k-mesh 1.5 times as fine, with the couplings faded out by 36 Å, changed the mean-field temperature by a median 1%. It changed those stiffnesses and magnon speeds that we would give as values by a median 3%, and one in ten by over 14%, and it reversed the order's stability against small turns in 9 of the metals.", "The remaining notes are on the crystal's structure and ground state.", "The magnetic order is undecided, since an order that lay near or below parallel spins in rougher runs has no final run on this structure.", "A distortion to a lower symmetry shifts atoms by up to 0.09 Å, which is averaged out in the structure that is given."]}, "run_times": {"this_property": ["r²SCAN single point (20 atoms, 32 k-points, spin-polarised, light settings): 41 s on 4 vCPUs (Intel Xeon).", "r²SCAN single point with exchange couplings (20 atoms, 200 k-points, spin-polarised): 11 min on 16 vCPUs (Intel Xeon).", "UppASD, classical Heisenberg Monte Carlo temperature scan with the model's ground state and spin waves (4 spins and 820 couplings per cell, supercells of some thousands of spins): 2.7 min on 2 vCPUs (AMD EPYC).", "Together these used 3.1 vCPU-hours."]}}